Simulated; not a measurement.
{"formula": "Pb3O4", "space_group": "Pbam", "property": "surface energy and band edges", "of": {"face": "(1 0 0)", "termination": "2 O, with 3 Pb at 1.06 Å beneath it as cut"}, "method": {"name": "r²SCAN on a slab, with HSE06 for the band edges that are marked so", "program": "dft", "known_error": "In our tests on ten faces, ionisation energies were on average 0.4 eV off in HSE06 and 0.8 in r²SCAN, and up to 1.1 and 1.7 too low (MgO), and seven faces' affinities 0.3 and 0.4 eV off on average, and up to 0.9 and 1.2; the surface energy is untested."}, "notes": ["The cut breaks 5.8 Pb–O (2.54 Å) bonds per nm², for the two new faces together.", "The slab is bare and stoichiometric. A learned potential (PET-OMat) chose its cut and starting positions, from which r²SCAN relaxed it, with its middle held. A reconstruction may have been missed.", "The remaining notes are on the crystal's structure and ground state.", "The gap in r²SCAN is typically 20 to 30% too narrow, by our tests."], "caution": "The crystal's structure or ground state is in some doubt; see the notes after the results.", "values": {"surface_energy_J_per_m2": 0.32, "ionisation_energy_eV": 6.14, "electron_affinity_eV": 4.8, "ionisation_energy_hse06_eV": 6.47, "electron_affinity_hse06_eV": 4.6, "gap_at_face_eV": 1.35, "tensile_surface_stress_averaged_over_directions_N_per_m": -0.2, "outer_atoms_move_out_from_slab_middle_A": {"O": -0.1}}, "structure": {"cell": {"a": 6.951, "b": 9.947, "c": 3.449}, "sites": [["Pb", "2a", 0, 0, 0], ["Pb", "4h", 0.0069, 0.3099, 0.5], ["O", "4g", 0.1494, 0.1907, 0], ["O", "4h", 0.1561, 0.9078, 0.5]], "relaxed_in": "r²SCAN", "starting_structure": "a calculated one from the Materials Project", "slab": {"atoms": 42, "thickness_A": 20.9, "surface_cell": {"a": 3.45, "b": 9.95, "gamma": 90.0}}}, "ground_state": {"method": "r²SCAN", "program": "dft", "energy_above_hull_meV_per_atom": 35, "magnetic_order": "none"}, "notes_on_the_results": {"notes": ["The values leave out spin–orbit coupling, which takes the crystal's gap from 1.35 to 1.30 eV, and can move both band edges.", "The remaining notes are on the crystal's structure and ground state.", "The crystal lies 35 meV per atom above another structure of this formula, a measured one (COD 9012124) in space group P4_2/mbc."]}, "run_times": {"this_property": ["The learned potential PET-OMat, first guess at the structure, which DFT may not use (14 atoms): 16 s on 4 vCPUs (AMD EPYC).", "The learned potential PET-OMat, screening and relaxations of candidate slabs, 3 runs (at most 128 atoms): from 39 s (1 face) to 9.2 min (14 faces) on 16 vCPUs, summing to 11 min.", "r²SCAN relaxation in a fixed cell, 6 runs (cell with vacuum): from 15 s (28 atoms, 10 k-points, 5 steps) to 45 s (28 atoms, 15 k-points, 6 steps) on 16 vCPUs (AMD EPYC), summing to 2.7 min.", "r²SCAN single point, 9 runs: from 9 s (14 atoms, 54 k-points) to 53 s (28 atoms, 18 k-points, cell with vacuum) on 4 vCPUs (AMD EPYC), summing to 4.1 min.", "r²SCAN single point, 3 runs (42 atoms, cell with vacuum): from 17 s (12 k-points) to 21 s (18 k-points) on 16 vCPUs (AMD EPYC), summing to 57 s.", "r²SCAN single point with band energies, 3 runs (42 atoms, cell with vacuum): from 33 s (12 k-points, bands at 23 k-points) to 50 s (18 k-points, bands at 28 k-points) on 16 vCPUs (AMD EPYC), summing to 2.0 min.", "r²SCAN single point with band energies, 2 runs (14 atoms, bands at 1 k-point): 9 s (54 k-points) and 11 s (72 k-points) on 4 vCPUs (AMD EPYC).", "HSE06 single point with band energies (14 atoms, 72 k-points, bands at 1 k-point): 33 s on 16 vCPUs (AMD EPYC).", "HSE06 single point, 3 runs (28 atoms, cell with vacuum): from 3.6 min to 3.6 min (both of those: 8 k-points) on 16 vCPUs (AMD EPYC), summing to 11 min.", "Together these used 7.8 vCPU-hours.", "These runs were for 3 cuts of its faces together."]}}